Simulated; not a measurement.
{"property": "segregation of a dopant, solute or vacancy to a planar fault", "host": "Ru", "host_structure": "hcp", "fault": "I1 stacking fault on (0 0 0 1)", "guest": "As on a site of Ru", "series": ["Guests on sites of Ru at the I1 stacking fault on (0 0 0 1) in hcp Ru"], "definition": "A segregation energy is that of the cell with the guest at a site, less that with it at the reference, 10.7 Å from the fault's middle. A negative one means that the fault binds the guest.", "method": "r²SCAN, with plane waves and PAW, in a fixed periodic cell of 132 sites, in which the faults lie 23 Å apart and the guest 9.4 Å from its images. The learned potential PET-MAD, which knows no charge, relaxed 15 starts, with the guest or its neighbours pushed off each site. r²SCAN relaxed every atom, from each ideal site, keeping each start's symmetry. The plane waves faded out smoothly about a cutoff of 450 eV, with Gaussian smearing of 0.2 eV, and energies are taken to zero width. It was relaxed on 4×4×1 k-points, and its energy is on 7×7×2. The DFT code's search for lower electronic states ran on each final structure, on the coarser mesh, and included magnetic ones. PBEsol and RPBE repeated the main sites as single points on r²SCAN's structures, at 360 and 360 eV. The structures were scaled by 0.996 for PBEsol and 1.011 for RPBE, which brings the pure host to that functional's own volume. There is no spin–orbit coupling, and no vibration or temperature. Neighbours are listed out to 3.22 Å, or to 1.22 times the nearest one's distance if that is more.", "known_errors": "No segregation energy has been checked directly. The changes that they imply in an intrinsic fault's energy missed their check against four measured alloys of Cu and Ag, with 5 to 10% of solute: all fell, as measured, but the median error was 75% (8 mJ/m²), and the three of Cu fell too far. Wider or longer cells, or denser k-meshes, moved the energies of ten substitutional solutes in nonmagnetic elemental metals by 0.005 eV (5%) on average, and at most by 0.02. Larger cells weren't tried in compounds. A search with three times the starts and no symmetry changed one of 13 cases drawn at random, none of them an interstitial, by over 0.01 eV. That was Ni in TiN, by 0.06, which can leave its site in several directions. A metal's expansion is an estimate, corrected by the finer mesh's stress and a guessed stiffness, and can differ by 0.05 Å from its relaxed structure's.", "doubts": ["Some of these results are doubtful; see the notes after them."], "segregation_energy_on_the_site_nearest_the_fault's_middle_eV": {"r2SCAN": -0.383, "PBEsol": -0.357, "RPBE": -0.354}, "agreement": "The methods agree on the sign. They span 0.029, or 8% of their mean size.", "sites": [{"height_ang": 0.0, "segregation_energy_eV": {"r2SCAN": -0.383, "PBEsol": -0.357, "RPBE": -0.354}, "r2SCAN": {"without_the_guest": {"stacking": "cubic", "neighbours_ang": "6 Ru at 2.673, 6 Ru at 2.704", "bader_charge_e": -0.01}, "neighbours_ang": "6 Ru at 2.677, 6 Ru at 2.781", "move_off_the_site_ang": 0.0, "bader_charge_e": -0.19, "segregation_on_the_coarser_mesh_eV": -0.38}}, {"height_ang": -2.17, "segregation_energy_eV": {"r2SCAN": -0.299, "PBEsol": -0.285, "RPBE": -0.275}, "r2SCAN": {"without_the_guest": {"stacking": "hexagonal", "neighbours_ang": "3 Ru at 2.622, 3 Ru at 2.673, 6 Ru at 2.704", "bader_charge_e": 0.0}, "neighbours_ang": "3 Ru at 2.688, 3 Ru at 2.699, 6 Ru at 2.730", "move_off_the_site_ang": 0.05, "bader_charge_e": -0.18, "segregation_on_the_coarser_mesh_eV": -0.319}}, {"height_ang": -4.28, "segregation_energy_eV": {"r2SCAN": 0.083}, "r2SCAN": {"without_the_guest": {"stacking": "hexagonal", "neighbours_ang": "3 Ru at 2.622, 3 Ru at 2.643, 6 Ru at 2.704", "bader_charge_e": 0.01}, "neighbours_ang": "3 Ru at 2.647, 3 Ru at 2.665, 4 Ru at 2.729, 2 Ru at 2.735", "move_off_the_site_ang": 0.01, "bader_charge_e": -0.14, "segregation_on_the_coarser_mesh_eV": 0.073}}, {"height_ang": -8.55, "segregation_energy_eV": {"r2SCAN": -0.032}, "r2SCAN": {"without_the_guest": {"stacking": "hexagonal", "neighbours_ang": "3 Ru at 2.641, 3 Ru at 2.649, 6 Ru at 2.704", "bader_charge_e": 0.0}, "neighbours_ang": "5 Ru at 2.667, 1 Ru at 2.674, 2 Ru at 2.729, 4 Ru at 2.739", "move_off_the_site_ang": 0.01, "bader_charge_e": -0.16, "segregation_on_the_coarser_mesh_eV": -0.073}}, {"height_ang": -10.68, "role": "the reference", "stands_at_eV": 0.0, "r2SCAN": {"without_the_guest": {"stacking": "hexagonal", "neighbours_ang": "6 Ru at 2.640, 6 Ru at 2.704", "bader_charge_e": 0.0}, "neighbours_ang": "1 Ru at 2.649, 2 Ru at 2.656, 2 Ru at 2.670, 1 Ru at 2.679, 2 Ru at 2.729, 4 Ru at 2.736", "move_off_the_site_ang": 0.02, "bader_charge_e": -0.16}}], "change_in_the_fault's_energy_for_each_percent_of_those_sites_mJ_per_m2": {"about": "It's an estimate for dilute guests spread at random, with no segregation. One part sums the energies on the 5 atomic planes of Ru nearest the fault, and is uncertain by about 4.0, from the reference alone. The other is from the fault's own stress, as each per cent changes the lattice by +0.031%, taken as alike along all axes.", "r2SCAN": -20.2, "its_parts": {"from_the_sites": -20.6, "from_the_lattice": 0.4}}, "relaxation_volume_at_the_reference_from_the_cell's_pressure_r2SCAN_ang3": 1.2, "clean_fault_r2SCAN": {"energy_mJ_per_m2": 353, "expansion_along_the_normal_ang": 0.04, "volume_for_each_site_ang3": 13.52}, "perfect_crystal_r2SCAN": {"space_group": "P6_3/mmc (194)", "unstrained_cell_to_which_the_indices_refer": {"a_ang": 2.704, "b_ang": 2.704, "c_ang": 4.263, "alpha": 90.0, "beta": 90.0, "gamma": 120.0}, "bulk_modulus_at_fixed_shape_and_sites_GPa": 338}, "structures_r2SCAN": {"about": "The atoms are those nearest the guest, in Å from it, with z along the fault's normal.", "cell_ang": [[8.113, -4.684, 0.0], [0.0, 9.368, 0.0], [-1.352, 0.781, 23.483]], "at_a_height_of_0.0_ang": ["As 0.000 0.000 0.000", "Ru 0.004 1.562 -2.173", "Ru 1.350 0.785 2.173", "Ru -1.350 -0.785 -2.173", "Ru -0.004 -1.562 2.173", "Ru -1.356 0.783 2.175", "Ru 1.356 -0.783 -2.175", "Ru 2.780 0.001 0.001", "Ru 1.389 -2.408 0.001", "Ru -2.780 -0.001 -0.001", "Ru -1.389 2.408 -0.001", "Ru 1.392 2.411 0.000", "Ru -1.392 -2.411 0.000", "Ru 2.698 -1.557 2.167", "Ru -2.698 1.557 -2.167", "Ru -0.003 3.123 2.167", "Ru 2.707 1.559 -2.167", "Ru -2.707 -1.559 2.167", "Ru 0.003 -3.123 -2.167", "Ru 0.006 -0.004 -4.273", "Ru -0.006 0.004 4.273", "Ru 1.346 -3.899 2.178", "Ru -1.346 3.899 -2.178", "Ru 2.710 -3.124 -2.176", "Ru 4.061 -0.784 -2.176", "Ru -4.061 0.784 2.176", "Ru -2.710 3.124 2.176", "Ru -4.056 -2.342 0.000", "Ru 0.000 4.684 0.000", "Ru -4.056 2.342 0.000"], "at_the_reference": ["As 0.000 0.000 0.000", "Ru -1.354 0.782 2.138", "Ru 1.360 0.785 2.142", "Ru 0.000 -1.570 2.142", "Ru 1.345 0.790 -2.167", "Ru -0.012 -1.560 -2.167", "Ru -1.363 0.787 -2.167", "Ru 2.728 -0.011 -0.013", "Ru 1.373 -2.358 -0.013", "Ru 1.350 2.377 -0.013", "Ru -1.384 -2.358 -0.013", "Ru -2.738 -0.012 -0.016", "Ru -1.359 2.377 -0.016", "Ru -2.707 -1.565 2.121", "Ru 0.002 3.127 2.121", "Ru 2.710 -1.565 2.122", "Ru 2.698 -1.558 -2.146", "Ru -2.716 -1.559 -2.147", "Ru -0.008 3.132 -2.147", "Ru 0.001 0.000 4.241", "Ru -0.013 0.008 -4.258", "Ru -4.055 0.782 2.120", "Ru -2.705 3.121 2.120", "Ru 1.353 -3.906 2.122", "Ru 4.049 0.787 -2.147", "Ru 1.343 -3.900 -2.147", "Ru -2.716 3.130 -2.148", "Ru 4.048 2.342 -0.014", "Ru -0.005 -4.677 -0.014", "Ru 4.055 -2.341 -0.014"]}, "notes_on_the_results": {"doubts": ["The two farthest sites differ by 0.032 eV, or 8% of the largest energy near the fault, so the reference is that uncertain."]}, "run_times": ["r²SCAN relaxation of the perfect crystal, in the DFT code (2 atoms): 19 s on 8 vCPUs (AMD EPYC).", "r²SCAN relaxation of a fault, with single points of it and of the perfect crystal, in the DFT code (11 atoms): 214 s on 16 vCPUs (AMD EPYC).", "a search of a guest's sites and forms on the learned potential PET-MAD (132 atoms): 75 s on 16 vCPUs (AMD EPYC).", "r²SCAN runs of the wide cell without a guest, in the DFT code, 2 runs (132 atoms): 176 to 324 s each on 16 vCPUs (AMD EPYC).", "r²SCAN relaxation and single point of a guest at one site, in the DFT code, 5 runs (132 atoms): 1,806 to 2,406 s each on 16 vCPUs (AMD EPYC).", "PBEsol search for the perfect crystal's volume, in the DFT code (2 atoms): 7 s on 8 vCPUs (AMD EPYC).", "PBEsol single points on r²SCAN's structures, in the DFT code, 3 runs (132 atoms): 647 to 1,307 s each on 16 vCPUs (AMD EPYC).", "RPBE search for the perfect crystal's volume, in the DFT code (2 atoms): 9 s on 8 vCPUs (AMD EPYC).", "RPBE single points on r²SCAN's structures, in the DFT code, 3 runs (132 atoms): 521 to 1,022 s each on 16 vCPUs (AMD EPYC)."]}